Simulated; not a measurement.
{"material": "amorphous Si₈₅Ge₁₅ oxide", "nominal_atomic_percent": {"Ge": 5.0, "O": 66.67, "Si": 28.33}, "how_its_cells_were_made": "The learned potential PET-MAD-S 1.6 cooled 6 melts of about 99 atoms (starting temperature 4200 to 4500 K) at 92 to 99 K/ps, with its pressure corrected to DFT's, to 45% of their starting temperature, and then to 300 K in a few ps. VASP, in r²SCAN+rVV10 without spin, then relaxed each glass's atoms and volume at 0 K. Springs kept the hot anions from pairing. So fast a quench leaves more disorder than a real glass has, and the composition may really crystallise or unmix.", "cell": "Number 4 of 6. One cell's values scatter about the glass's.", "atoms_in_the_cell": {"Ge": 5, "O": 66, "Si": 28}, "structure": {"method": "A learned potential's quench, last relaxed in r²SCAN+rVV10 by our DFT code.", "cubic_cell_side_angstrom": 11.648, "positions_angstrom": {"Ge": [[3.49, 6.32, 8.19], [6.71, 7.36, 11.11], [7.53, 8.5, 2.5], [4.48, 5.52, 11.03], [2.89, 1.72, 4.11]], "O": [[2.03, 8.45, 1.31], [2.37, 9.91, 6.25], [4.7, 3.78, 10.55], [2.81, 5.08, 7.16], [0.24, 9.49, 11.16], [10.0, 5.74, 2.68], [2.89, 2.8, 0.61], [5.43, 10.79, 9.36], [6.94, 10.13, 2.38], [10.32, 8.11, 9.56], [6.46, 7.78, 3.66], [4.98, 7.25, 10.99], [10.36, 10.7, 9.31], [1.49, 1.85, 3.01], [8.75, 4.41, 0.88], [0.17, 3.6, 4.46], [7.51, 7.27, 6.95], [9.17, 8.28, 3.02], [4.88, 0.22, 2.38], [9.43, 2.63, 6.63], [9.79, 6.86, 5.76], [9.62, 11.64, 6.9], [2.33, 2.55, 5.53], [0.81, 5.63, 8.73], [9.5, 6.03, 8.21], [0.59, 3.54, 7.13], [6.0, 11.05, 0.17], [9.16, 1.18, 4.5], [4.22, 1.11, 10.77], [1.25, 4.49, 11.28], [11.51, 7.44, 3.95], [3.19, 5.81, 9.81], [5.45, 2.46, 1.05], [1.14, 7.11, 10.95], [7.07, 8.62, 9.93], [5.8, 9.0, 7.6], [10.72, 5.64, 10.53], [8.08, 4.84, 6.39], [6.66, 1.37, 10.17], [2.69, 7.78, 7.68], [7.17, 2.81, 7.96], [8.35, 6.31, 10.51], [4.64, 9.56, 4.78], [5.09, 7.19, 5.71], [7.85, 10.56, 8.43], [7.16, 2.67, 5.34], [0.9, 9.46, 8.59], [3.5, 5.38, 0.84], [5.24, 6.44, 8.11], [3.33, 0.2, 4.78], [10.88, 3.26, 2.05], [8.1, 3.59, 10.2], [0.57, 5.88, 6.06], [1.56, 4.38, 2.28], [6.94, 1.65, 2.99], [8.99, 1.26, 9.13], [4.42, 9.46, 1.64], [7.52, 7.76, 0.94], [0.29, 8.37, 6.38], [2.41, 9.76, 3.51], [8.67, 3.58, 3.38], [11.16, 7.71, 1.34], [4.34, 2.47, 3.48], [11.55, 1.36, 5.78], [6.45, 5.41, 11.53], [3.81, 7.58, 3.3]], "Si": [[5.0, 8.03, 4.32], [2.3, 4.29, 0.85], [7.73, 2.25, 9.37], [7.94, 3.27, 6.62], [0.71, 5.68, 10.35], [7.93, 4.8, 11.23], [5.41, 1.74, 2.5], [0.74, 2.74, 5.74], [0.73, 8.21, 0.4], [0.61, 3.24, 2.94], [8.0, 2.25, 4.02], [9.6, 4.25, 2.25], [1.19, 5.03, 7.28], [4.31, 2.56, 11.52], [9.21, 11.44, 8.46], [1.58, 8.88, 7.24], [5.92, 7.48, 7.07], [9.94, 1.24, 5.93], [11.3, 9.44, 9.64], [3.13, 8.8, 2.41], [11.37, 7.14, 5.53], [6.54, 9.71, 8.85], [5.56, 0.25, 10.52], [10.44, 7.3, 2.73], [9.78, 6.61, 9.67], [5.56, 10.6, 1.65], [8.73, 6.25, 6.8], [3.16, 10.26, 4.88]]}}, "density": {"method": "The volume that VASP's r²SCAN+rVV10 gave after the learned potential's quench.", "known_error": "It was 4% from the measured density (root mean square) in 45 oxide glasses and dense films.", "caution": "Some of these results are doubtful; see the notes after them.", "g_per_cm3": 2.32, "notes_on_the_results": {"caution": ["In this cell, 11% of the volume lies over 2.2 Å from any atom, where another cell of this glass has 4%. Such holes can put the density, the conductivity and the dielectric constants far under a dense film's."]}}, "thermal_conductivity": {"method": "Calculated by the harmonic theory of Allen and Feldman, in r²SCAN+rVV10 without spin, by our plane-wave PAW DFT code. That relaxed the cell's atoms again at its volume, to 0.003 eV/Å, and found its force constants by perturbation theory, at 500 eV and Γ. They were interpolated to 4×4×4 wavevectors, with the long-ranged forces of the Born charges. A mode's diffusivity sums its couplings to the others by the heat flux, and we gave that sum's delta function a Gaussian's standard deviation of 1.5 meV, which is four spacings of the lower half of the modes. The modes have Bose–Einstein statistics, and the structure is frozen at every temperature. Anharmonicity, the long free paths of sound waves, any electrons' heat and a film's interfaces are left out.", "known_error": "It usually reads low, and it failed its check on films. For about 55 bulk oxide glasses at room temperature, it gave a median 0.8 of the measured value, and 0.65 to 1.1 for eight in ten. About a quarter of those were measured as diffusivities, which we multiplied by our own heat capacities. For 19 oxide and nitride films the median was 0.8 too, but that range was 0.5 to 1.6, and it predicted the changes between one laboratory's films no better than assuming none. In–Zn and In–Ga–Zn oxides read 0.45 to 0.75, and no oxide of Hf or Zr could be checked. Other temperatures are nearly unchecked, and the cold values can be much lower still, as Si₃N₄'s was at 100 K.", "at_300_k_w_per_m_k": 0.826, "along_x_y_and_z_at_300_k_w_per_m_k": [0.809, 0.735, 0.935], "by_temperature_w_per_m_k": {"100 K": 0.435, "150 K": 0.591, "200 K": 0.696, "250 K": 0.771, "300 K": 0.826, "400 K": 0.903, "500 K": 0.951, "600 K": 0.983}}, "dielectric_response": {"method": "Perturbation theory in r²SCAN+rVV10 by our DFT code, on a shifted 2×2×2 mesh, with the ions' part from the harmonic modes at Γ. One soft mode can dominate that part in a cell.", "known_error": "These weren't themselves checked against measurements. In 356 oxide cells both constants were a median 2% above those of a method in VASP, whose static constant erred by about 25% against measured oxides. That one was 1.6 to 1.8 times too high for five of nine films with much La or Zr, and only 0.4 to 0.6 of the four highest measured constants, those of Nb₂O₅, SrTa₂O₆, LaLuO₃ and a bismuth borate.", "electronic_dielectric_constant": 2.13, "static_dielectric_constant": 3.91, "mean_born_charges_e": {"Ge": 3.24, "O": -1.61, "Si": 3.21}}, "run_times": ["r²SCAN+rVV10 relaxation, perturbation theory with a field and Allen–Feldman sums in our DFT code (99 atoms): 436 s on 16 vCPUs (AMD EPYC)."]}